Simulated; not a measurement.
{"formula": "Ta3W2Rh", "space_group": "P4/mmm", "property": "optical response and colour of a metal", "method": {"name": "r²SCAN", "program": "dft", "known_error": "In our tests on 21 metals, its reflectance near 633 nm missed the measured one by 4 percentage points in the median, but by 19 to 28 in copper, TiN and AuAl₂, and in an earlier test by 38 in VN."}, "notes": ["The spectrum is that of independent particles, without local fields or spin–orbit coupling. The free electrons' damping isn't calculated, but taken as 0.1 eV. The transitions between bands are smeared by 0.1 eV, and their lifetimes, which would smooth peaks and dips, are left out.", "A reflectance is a flat surface's at normal incidence, and the colour is that of its mirror reflection in daylight. They and ε are means over polarisations. The film is free-standing and has that mean ε, and the sunlight is AM1.5G. The sphere is far smaller than the wavelength, and a value for a range is a mean over photon energy.", "The lowest plasmon is taken as the first energy at which ε₁ rises through zero with an ε₂ under 2, or under 5 if that zero is sharp. The strongest peak of energy loss can lie far higher. Over 8 eV ε₁ often grazes zero, so the plasmon can be many eV wide, and another zero could have counted. Its energy hasn't been tested against measurement."], "structure": {"cell": {"a": 3.22, "c": 9.574}, "sites": [["Ta", "1a", 0, 0, 0], ["Ta", "2g", 0, 0, 0.3322], ["W", "2h", 0.5, 0.5, 0.1709], ["Rh", "1d", 0.5, 0.5, 0.5]], "relaxed_in": "r²SCAN", "starting_structure": "a calculated one from the Alexandria database"}, "values": {"unscreened_plasma_energy_of_free_electrons_eV": 4.55, "least_unscreened_plasma_energy_over_polarisations_eV": 3.89, "polarisation_of_plasmon_and_onset": "across c", "lowest_plasmon_eV": 23.21, "interband_onset_eV": null, "reflectance_percent": {"450 nm": 55, "550 nm": 64, "633 nm": 64, "650 nm": 64}, "permittivity_at_633_nm": {"ε1": -3.6, "ε2": 34}, "interband_ε2": {"0.5 eV": 65, "0.75 eV": 62, "1 eV": 55, "1.25 eV": 44, "1.5 eV": 37, "2 eV": 33, "3 eV": 15, "5 eV": 17}, "plasmonic_quality_−ε1/ε2_at_633_nm": 0.11, "colour_CIELAB": {"L*": 83, "a*": -2, "b*": 7, "C*": 8}, "sunlight_absorbed_by_an_opaque_piece_percent": 36, "daylight_through_a_10_nm_film_percent": 15, "width_of_hyperbolic_range_eV": 0.0, "absorption_of_a_small_sphere_in_water_um2_per_um3": {"400 to 700 nm": 12, "700 to 1350 nm": 3.4}, "mean_interband_ε2_from_800_to_2500_nm": 52}, "ground_state": {"method": "r²SCAN", "program": "dft", "energy_above_hull_meV_per_atom": 31, "magnetic_order": "none"}, "notes_on_the_results": {"notes": ["The free electrons' plasma energy is 4.55 eV (4.8 across c and 3.9 along c). The plasmon is given for light polarised across c, where the crystal conducts best. That polarisation's ε₁ first rises through zero at 1.48 eV, but with an ε₂ of 30 that is too damped to count as a plasmon. The lowest zero that is sharp, or has little loss, is the plasmon at 23.21 eV.", "For light polarised across c, the ε₂ of the transitions between bands is already over 1 at 0.3 eV, the lowest energy that is looked at, so no onset is given. A clear window, in which it stays under 1 just above the plasmon, is looked for only where the plasmon lies under 5 eV.", "At 633 nm, depending on the polarisation, it reflects 62% across c and 67% along c, a contrast of 6 points by the unrounded values.", "The absorption of a small sphere of it in water has no strong, clear peak between 0.5 and 5 eV, but rises to 31 μm² per μm³ by 5 eV. The sphere's plasmon needs ε₁ near −3.5 and a small ε₂.", "From 0.57 eV to 1.47 eV, ε₁ is negative for one polarisation and positive for another, and that is the widest of several such stretches. But to count as hyperbolic it has to be larger in size than ε₂ in both, and no such range is 0.05 eV wide. Within that stretch it comes nearest at 1.21 eV, where ε is −12 + 43i across c and 15 + 54i along c."]}, "run_times": {"this_property": ["r²SCAN single point with independent-particle optics (6 atoms, 588 k-points, 147-point k-mesh for the optics, 105 bands, k·p interpolation between the k-points): 37 s on 4 vCPUs (AMD EPYC)."]}}